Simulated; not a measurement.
{"material": "amorphous SiO₂/largely crystalline HfO₂ with an oxide layer of Pr, at 3.6×10¹⁴ cations/cm²", "family": "thinner and thicker dipole layers between amorphous silica and largely crystalline hafnia", "design": {"dopant": "Pr", "codopant": null, "share": 50, "cations": 4}, "added_cations_1e14_per_cm2": {"Pr": 3.63}, "method": "Learned potentials made this structure. NEP89 quenched the two films, and PET-MAD relaxed them, and then, with every mass set to 25 u, melted the middle of the stack at 5000 K, held it at 3200 K for 4.5 ps, cooled it to 1400 K in 9 ps and then to 100 K, and relaxed it. r²SCAN in our DFT code at 500 eV (PAW, Γ point, dipole correction) then relaxed it for up to 12 steps, towards 0.12 eV/Å. Atoms tagged 0 stayed where the potentials put them, and those tagged 2 moved as one body. The undoped stacks' and crystalline oxides' values were calculated beforehand in our DFT code, with the same PAW files. A threshold shift is the vacuum step of a blank, which is the same stack with a layer of HfO₂, less this stack's. The learned potential is poor for open 4f shells, so it melted La in place of Pr, and only the DFT relaxation tells the two apart. There Pr is trivalent, with its 4f electrons held in the core, so their levels are left out of the gap. The blank's layer has as many cations as this one. What HSE06 adds to the blank is taken from a blank with eight. No cell was tested for whether bonds still join the silica to the hafnia.", "check_against_measurements": "At this dose the method failed its check. With La, Al and Y, mean shifts from the blank were 0.165 V off, where predicting no shift gives 0.166, though the three came out in the measured order. From the stack with no layer, which wasn't the check's zero, they were 0.05 V off. The measured values were interpolated or scaled from other doses, and the other elements and quantities are unchecked at this one. No measured shift was compared for Pr.", "limits": "There is no silicon channel, gate metal or fixed charge, and the layer was put at the interface by hand. The potentials have no explicit long-range electrostatics. PET-MAD's energies favour large dipoles more than r²SCAN's do, so it probably exaggerates differences between layers. The slab's free faces can set its gap. The melt's height is fixed by an assumed volume for each oxide, which the added thickness mostly repeats.", "note": "This is one small glass. Its step scatters from glass to glass by 0.6 to 1.2 V, depending on the layer, so only the mean of many is a prediction. A state's shares are as our DFT code divides it among the atoms, and another division would give other shares.", "caution": "Some of these results are doubtful; see the notes after them.", "zero_of_the_shifts": "The blank only adds HfO₂ to HfO₂, which should shift nothing, yet its vacuum step lies 0.21 ± 0.05 V from that of the stack with no layer, for an unknown cause. So the zero of these shifts is unsure by about that much, and those from the blank were mostly more negative than the measured ones.", "threshold_shift_of_all_cells_V": {"mean": -0.309, "standard_error": 0.072, "cells": 127, "mean_from_the_stack_with_no_layer": -0.095}, "r2SCAN": {"vacuum_step_hafnia_less_silica_eV": -2.227, "slab_gap_eV": 3.469, "highest_filled_state_shares": {"O": 0.95, "Si": 0.04, "Hf": 0.0, "Pr": 0.01}, "lowest_empty_state_shares": {"O": 0.4, "Si": 0.0, "Hf": 0.59, "Pr": 0.0}, "threshold_shift_V": 0.825, "largest_force_left_eV_per_angstrom": 0.759, "dopants": {"Pr": {"effective_coordination_number": 4.59, "oxygen_bond_angstrom": 2.383, "share_of_its_oxygens_on_Si": 0.61, "share_of_its_oxygens_on_Hf": 0.67}}, "Si_O_Si_bridges": 41, "oxygens_on_one_Si": 14, "O_O_bonds": 0}, "structure_from_the_learned_potentials": {"cell_angstrom": [10.5, 10.5, 28.0], "elements": "O O O Si O Si Si Si Si O O O Si O O Si O O Si O Si O O Si O Si O Si O Si O O O O O Si O O Si O Si O O O O O O Si O O O O O O O Si O Si Si Si Si O Si O O O O O Si O O O O Hf O Hf Hf O O O O O O O O O Hf Hf O O O Hf O Hf O O O O Hf O Hf O O O Hf O Hf Hf O O O O Hf Hf Hf O Hf Hf O Hf O O O Hf Hf Hf O O O Hf O Hf O O O O O O O O Hf O O O O Pr Pr O Pr O O O Pr O", "tags": "1010011110010111110000110000100011111101010100100001000111101011010101002212212212222111212111222221221121112122122111121111221212211121211112221111111111", "positions_angstrom": [[2.67, 5.137, 10.393], [8.64, 5.703, 7.591], [2.052, 9.75, 9.187], [5.654, 4.928, 6.781], [6.681, 10.021, 8.891], [6.102, 1.024, 9.181], [7.238, 4.68, 13.647], [2.91, 6.366, 11.434], [1.54, 4.767, 9.281], [6.353, 4.644, 8.228], [8.553, 8.902, 7.473], [3.939, 3.048, 16.99], [1.719, 0.686, 8.572], [9.674, 1.861, 11.163], [7.608, 5.829, 12.508], [0.152, 0.165, 15.378], [4.948, 1.02, 10.272], [1.365, 2.641, 12.269], [2.967, 1.622, 6.003], [2.766, 3.223, 5.692], [8.082, 9.222, 8.97], [2.188, 3.916, 8.061], [7.959, 8.196, 10.265], [0.617, 2.481, 10.832], [8.873, 7.211, 5.444], [7.969, 4.474, 8.438], [9.904, 9.843, 5.432], [2.728, 4.519, 6.645], [7.886, 10.435, 11.703], [0.227, 0.651, 5.973], [0.451, 7.987, 6.813], [4.494, 1.259, 5.509], [8.238, 4.596, 10.03], [9.176, 10.339, 9.506], [0.447, 3.83, 9.976], [2.919, 8.413, 9.385], [1.515, 1.551, 9.899], [4.753, 7.956, 14.711], [8.563, 2.838, 6.05], [3.246, 0.781, 13.147], [8.208, 5.837, 6.02], [7.394, 1.797, 9.86], [2.876, 1.287, 7.597], [2.754, 3.027, 14.366], [8.455, 3.114, 7.664], [5.592, 3.574, 5.916], [8.116, 4.687, 15.003], [9.53, 8.482, 6.259], [0.432, 0.506, 7.588], [6.58, 5.996, 5.973], [1.726, 0.815, 5.311], [2.229, 7.65, 10.711], [4.114, 5.325, 6.907], [0.811, 6.047, 8.6], [7.326, 1.817, 5.635], [9.655, 8.088, 14.184], [0.843, 1.272, 14.429], [2.095, 1.827, 13.496], [7.976, 8.776, 11.829], [1.43, 6.865, 7.348], [8.544, 0.902, 10.561], [1.761, 5.754, 6.196], [8.45, 4.654, 11.631], [9.962, 4.75, 12.132], [8.563, 4.352, 5.364], [2.384, 5.948, 12.957], [5.712, 1.647, 7.748], [4.398, 8.701, 9.84], [5.797, 2.002, 6.177], [9.342, 8.345, 12.594], [2.737, 7.598, 7.978], [9.898, 2.016, 5.669], [8.148, 3.09, 20.876], [9.622, 10.09, 22.26], [4.428, 8.293, 17.896], [9.624, 3.09, 22.26], [1.784, 8.339, 21.157], [1.57, 8.464, 19.036], [0.418, 4.838, 22.628], [2.898, 6.589, 20.873], [9.118, 3.038, 17.084], [5.619, 6.591, 20.679], [8.477, 1.341, 22.689], [3.225, 4.84, 22.687], [8.146, 6.593, 20.877], [1.076, 10.476, 16.781], [5.372, 3.07, 18.545], [6.462, 9.114, 14.82], [0.417, 8.34, 22.631], [9.616, 8.374, 18.208], [5.618, 10.09, 20.68], [5.51, 9.994, 18.483], [4.274, 5.079, 18.467], [2.688, 4.81, 17.27], [0.371, 3.089, 20.673], [5.666, 1.339, 22.636], [2.9, 3.09, 20.872], [8.477, 8.342, 22.689], [4.372, 3.088, 22.263], [5.646, 4.62, 14.031], [7.035, 1.341, 21.164], [3.224, 1.34, 22.686], [0.301, 9.211, 14.677], [9.487, 5.188, 18.204], [7.036, 4.841, 21.163], [6.58, 10.265, 16.781], [5.64, 6.692, 18.506], [0.162, 9.972, 18.636], [0.368, 10.088, 20.674], [6.782, 4.693, 18.96], [0.369, 6.59, 20.674], [8.478, 4.842, 22.688], [0.226, 6.756, 18.581], [7.033, 8.341, 21.166], [1.787, 4.838, 21.157], [1.488, 1.366, 19.023], [4.321, 6.151, 13.891], [2.72, 1.443, 17.384], [10.36, 6.707, 14.523], [4.368, 10.089, 22.264], [1.516, 6.534, 17.107], [6.764, 1.345, 18.982], [1.458, 4.771, 19.034], [7.857, 4.727, 17.039], [1.786, 1.34, 21.157], [9.622, 6.59, 22.26], [6.686, 8.392, 19.096], [5.666, 4.839, 22.633], [1.403, 3.139, 17.023], [4.369, 6.588, 22.263], [5.621, 3.089, 20.679], [8.007, 1.343, 17.262], [8.281, 8.39, 14.98], [5.96, 0.3, 14.026], [3.224, 8.34, 22.685], [9.17, 0.516, 15.836], [0.417, 1.341, 22.628], [4.255, 1.202, 18.705], [3.299, 5.729, 15.564], [9.468, 1.144, 18.647], [0.056, 3.137, 18.523], [2.896, 10.09, 20.873], [8.146, 10.091, 20.876], [5.665, 8.34, 22.638], [6.66, 8.528, 12.756], [4.745, 9.876, 11.724], [4.886, 2.086, 14.785], [3.684, 0.186, 16.212], [0.611, 4.715, 13.992], [6.667, 6.344, 16.899], [6.592, 2.944, 16.884], [4.43, 6.662, 11.929], [2.786, 8.399, 16.242], [7.671, 3.479, 12.585]]}, "structure_after_r2SCAN": {"cell_angstrom": [10.5, 10.5, 28.0], "elements": "O O O Si O Si Si Si Si O O O Si O O Si O O Si O Si O O Si O Si O Si O Si O O O O O Si O O Si O Si O O O O O O Si O O O O O O O Si O Si Si Si Si O Si O O O O O Si O O O O Hf O Hf Hf O O O O O O O O O Hf Hf O O O Hf O Hf O O O O Hf O Hf O O O Hf O Hf Hf O O O O Hf Hf Hf O Hf Hf O Hf O O O Hf Hf Hf O O O Hf O Hf O O O O O O O O Hf O O O O Pr Pr O Pr O O O Pr O", "tags": "1010011110010111110000110000100011111101010100100001000111101011010101002212212212222111212111222221221121112122122111121111221212211121211112221111111111", "positions_angstrom": [[2.738, 5.188, 10.298], [8.64, 5.703, 7.591], [2.107, 9.789, 9.218], [5.654, 4.928, 6.781], [6.681, 10.021, 8.891], [6.098, 1.018, 9.186], [6.866, 4.671, 13.405], [2.857, 6.409, 11.335], [1.559, 4.781, 9.259], [6.353, 4.644, 8.228], [8.553, 8.902, 7.473], [3.525, 3.44, 16.727], [1.719, 0.686, 8.572], [9.691, 1.88, 11.157], [7.334, 5.772, 12.279], [-0.302, 0.181, 15.12], [4.927, 1.013, 10.265], [1.44, 2.678, 12.254], [2.967, 1.622, 6.003], [2.766, 3.223, 5.692], [8.082, 9.222, 8.97], [2.188, 3.916, 8.061], [7.92, 8.18, 10.238], [0.619, 2.524, 10.83], [8.873, 7.211, 5.444], [7.969, 4.474, 8.438], [9.904, 9.843, 5.432], [2.728, 4.519, 6.645], [8.023, 10.396, 11.769], [0.227, 0.651, 5.973], [0.451, 7.987, 6.813], [4.494, 1.259, 5.509], [8.265, 4.526, 10.004], [9.183, 10.325, 9.514], [0.484, 3.913, 10.058], [2.937, 8.424, 9.345], [1.478, 1.586, 9.873], [4.431, 8.165, 14.516], [8.563, 2.838, 6.05], [2.782, 0.388, 13.035], [8.208, 5.837, 6.02], [7.391, 1.757, 9.907], [2.876, 1.287, 7.597], [2.361, 2.403, 14.694], [8.455, 3.114, 7.664], [5.592, 3.574, 5.916], [7.656, 4.862, 14.78], [9.53, 8.482, 6.259], [0.432, 0.506, 7.588], [6.58, 5.996, 5.973], [1.726, 0.815, 5.311], [2.183, 7.706, 10.661], [4.114, 5.325, 6.907], [0.811, 6.047, 8.6], [7.326, 1.817, 5.635], [9.354, 7.942, 14.21], [0.252, 1.104, 13.925], [1.758, 1.533, 13.413], [7.885, 8.741, 11.788], [1.43, 6.865, 7.348], [8.569, 0.88, 10.582], [1.761, 5.754, 6.196], [8.297, 4.566, 11.598], [9.752, 4.613, 12.229], [8.563, 4.352, 5.364], [2.254, 5.971, 12.811], [5.712, 1.647, 7.748], [4.426, 8.637, 9.784], [5.797, 2.002, 6.177], [9.144, 8.104, 12.602], [2.737, 7.598, 7.978], [9.898, 2.016, 5.669], [7.652, 3.457, 20.529], [9.126, 10.456, 21.913], [3.947, 8.516, 17.589], [9.128, 3.456, 21.913], [1.289, 8.706, 20.81], [1.107, 8.855, 18.737], [-0.078, 5.204, 22.281], [2.402, 6.956, 20.526], [8.648, 3.327, 16.833], [5.123, 6.958, 20.332], [7.981, 1.707, 22.342], [2.73, 5.206, 22.34], [7.65, 6.959, 20.529], [0.767, 10.773, 16.414], [4.936, 3.404, 18.235], [6.209, 9.219, 14.661], [-0.079, 8.707, 22.284], [9.206, 8.744, 17.851], [5.122, 10.456, 20.332], [4.912, 10.35, 18.059], [3.859, 5.409, 18.268], [2.294, 5.175, 17.076], [-0.125, 3.455, 20.325], [5.17, 1.706, 22.288], [2.404, 3.456, 20.525], [7.981, 8.708, 22.342], [3.876, 3.455, 21.916], [5.264, 4.567, 13.784], [6.539, 1.707, 20.817], [2.728, 1.707, 22.339], [-0.056, 9.153, 14.656], [9.088, 5.586, 17.779], [6.541, 5.207, 20.815], [6.175, 10.568, 16.468], [5.202, 7.054, 18.172], [-0.249, 10.328, 18.281], [-0.127, 10.455, 20.326], [6.381, 5.022, 18.617], [-0.127, 6.957, 20.327], [7.982, 5.209, 22.341], [-0.175, 7.141, 18.224], [6.537, 8.708, 20.819], [1.291, 5.204, 20.81], [1.054, 1.79, 18.606], [4.122, 6.271, 13.813], [2.315, 1.832, 16.975], [10.061, 6.593, 14.662], [3.873, 10.456, 21.916], [1.297, 6.975, 16.921], [6.296, 1.673, 18.659], [0.977, 5.121, 18.722], [7.426, 5.055, 16.738], [1.29, 1.707, 20.809], [9.126, 6.957, 21.913], [6.192, 8.761, 18.736], [5.17, 5.206, 22.286], [0.934, 3.598, 16.632], [3.874, 6.955, 21.916], [5.125, 3.455, 20.331], [7.585, 1.602, 17.033], [7.974, 8.366, 14.935], [5.658, 0.362, 13.763], [2.728, 8.706, 22.338], [8.775, 0.603, 15.688], [-0.079, 1.707, 22.281], [3.774, 1.63, 18.429], [2.856, 5.838, 15.276], [9.032, 1.462, 18.404], [-0.375, 3.485, 18.177], [2.401, 10.456, 20.526], [7.65, 10.457, 20.529], [5.169, 8.706, 22.291], [6.498, 8.591, 12.649], [4.546, 9.86, 11.683], [4.749, 2.163, 14.695], [3.522, 0.354, 16.286], [0.576, 4.728, 13.956], [6.112, 6.594, 16.487], [6.14, 3.159, 16.534], [4.339, 6.739, 11.903], [2.455, 8.714, 15.829], [7.393, 3.418, 12.481]]}, "notes_on_the_results": {"known_limit": "Where our DFT code holds a lanthanide's 4f shell in the core, it uses pslibrary's PAW files with an added f projector. That projector was set by agreement with VASP, so a repeat in VASP isn't wholly independent. "}, "run_times": ["melt and quench of 2 cells with the learned potential PET-MAD, 64 runs (154 atoms): 2,975 to 7,373 s each on 4 vCPUs (AMD EPYC, Intel Xeon).", "r²SCAN relaxation in our DFT code, 128 runs (154 atoms): 126 to 710 s each on 16 vCPUs (AMD EPYC, Intel Xeon).", "HSE06 single point in our DFT code, 4 runs (154 atoms): 412 to 942 s each on 16 vCPUs (AMD EPYC, Intel Xeon)."]}